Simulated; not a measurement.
{"series": "Exchange of hydroxide, oxide or water for HF, to give V(V) with n × fluoride, at a net charge of +1", "what_changes": "the number of ligands, n", "about": "These values are gathered from the members' own records, and the series may have further members that aren't given here. A pair of members is compared in the methods that have both. The methods disagree on it if two put it in opposite orders, each by more than any stated margin, and it's otherwise too close to tell if one is within that margin. Signs are counted likewise. A percentage is null where the mean size is within the margin. Agreement between methods doesn't show that they're right.", "quantities": [{"quantity": "log₁₀ K of exchange, with 12 outer waters", "methods_and_checks": ["Single points in def2-TZVPD and SMD water, with any CCSD(T) in a local approximation (DLPNO) and near its basis limit, on B3LYP-D4's structures and vibrations of the lowest forms that a learned potential proposed, at 25 °C. Any CCSD(T) has ωB97M-V's outer waters. All methods share their arrangements, which scatter by about 6 kJ/mol a solute, so small differences between members may be chance. We found too few measured constants of this sort to check it. As a rough guide, this is the check of our binding constants. Against 553 binding constants that were measured, or follow from measured constants, ωB97M-V's values with 12 outer waters were 2.5 powers of ten off on average (50% of their mean size), with a mean error of +1.8.", "The local approximation can err more for a metal's oxo ions than for other species. On seven such reactions it was within 0.04 eV of canonical CCSD(T) for four, and off by 1.0, 2.2 and 2.3 powers of ten for the rest, the last being for HMnO₄'s pKa with no outer waters, which it puts at −2.0 against the canonical −4.3 (about 50% off)."], "members": [{"member": "n = 1", "note": "[VO₂(H₂O)₄]⁺ + HF ⇌ [VOF(OH)(H₂O)₃]⁺ + H₂O.", "ωB97M-V": 0.8, "PBE0-D3(BJ)": 0.8, "r²SCAN-D4": 0.9}, {"member": "n = 2", "note": "[VOF(OH)(H₂O)₃]⁺ + HF ⇌ [VOF₂(H₂O)₃]⁺ + H₂O.", "ωB97M-V": 1.6, "PBE0-D3(BJ)": 2.0, "r²SCAN-D4": 1.3, "CCSD(T)": 1.0}]}, {"quantity": "log₁₀ K of exchange, with no outer waters", "methods_and_checks": ["Single points in def2-TZVPD and SMD water, with any CCSD(T) in a local approximation (DLPNO) and near its basis limit, on B3LYP-D4's structures and vibrations of the lowest forms that a learned potential proposed, at 25 °C. Each species' form was chosen by ωB97M-V, allowing for outer waters, and so needn't be its lowest without them, or in another method. We found too few measured constants of this sort to check it. As a rough guide, this is the check of our binding constants. Against 553 binding constants that were measured, or follow from measured constants, ωB97M-V's values with no outer waters were 9.3 powers of ten off on average (185% of their mean size), with a mean error of +9.3.", "The local approximation can err more for a metal's oxo ions than for other species. On seven such reactions it was within 0.04 eV of canonical CCSD(T) for four, and off by 1.0, 2.2 and 2.3 powers of ten for the rest, the last being for HMnO₄'s pKa with no outer waters, which it puts at −2.0 against the canonical −4.3 (about 50% off)."], "members": [{"member": "n = 1", "note": "[VO₂(H₂O)₄]⁺ + HF ⇌ [VOF(OH)(H₂O)₃]⁺ + H₂O.", "ωB97M-V": 4.7, "PBE0-D3(BJ)": 5.0, "r²SCAN-D4": 6.7, "LC-ωPBE-D3(BJ)": 4.8}, {"member": "n = 2", "note": "[VOF(OH)(H₂O)₃]⁺ + HF ⇌ [VOF₂(H₂O)₃]⁺ + H₂O.", "ωB97M-V": 0.9, "PBE0-D3(BJ)": 0.7, "r²SCAN-D4": 1.3, "CCSD(T)": 0.4}, {"member": "n = 3", "note": "[VOF₂(H₂O)₃]⁺ + HF ⇌ [VOF₂(HF)(H₂O)₂]⁺ + H₂O.", "ωB97M-V": -4.2, "PBE0-D3(BJ)": -4.4, "r²SCAN-D4": -4.4, "LC-ωPBE-D3(BJ)": -4.2}, {"member": "n = 4", "note": "[VOF₂(HF)(H₂O)₂]⁺ + HF ⇌ [VOF₂(HF)₂(H₂O)]⁺ + H₂O.", "ωB97M-V": -10.7, "PBE0-D3(BJ)": -11.2, "r²SCAN-D4": -10.5, "LC-ωPBE-D3(BJ)": -11.1, "CCSD(T)": -10.9}]}, {"quantity": "the product's shortest bond from the centre to that ligand, in Å", "methods_and_checks": ["B3LYP-D4 in C-PCM water, with no outer waters. Each species' form was chosen by ωB97M-V, allowing for outer waters, and so needn't be its lowest without them, or in another method."], "members": [{"member": "n = 1", "note": "In [VOF(OH)(H₂O)₃]⁺.", "B3LYP-D4": 1.776}, {"member": "n = 2", "note": "In [VOF₂(H₂O)₃]⁺.", "B3LYP-D4": 1.757}, {"member": "n = 3", "note": "In [VOF₂(HF)(H₂O)₂]⁺.", "B3LYP-D4": 1.747}, {"member": "n = 4", "note": "In [VOF₂(HF)₂(H₂O)]⁺.", "B3LYP-D4": 1.729}]}]}